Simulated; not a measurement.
{"formula": "HfZrSbP", "space_group": "P-3m1", "property": "plasma frequency and Fermi velocity", "method": {"name": "r²SCAN", "program": "The DFT code and BoltzTraP2 26.3.1", "known_error": "In our tests on 28 metals, its plasma frequencies missed the measured ones by 13% in the median and were mostly too high, most of all in the magnets Fe and FeSn, at 1.7 and 2.6 times the measured."}, "notes": ["BoltzTraP2 interpolated the bands from 2888 irreducible k-points. The sums over the Fermi surface are at 300 K, without spin–orbit coupling. The plasma frequency is Drude's, unscreened. All electrons are taken to have one mean free path λ, which isn't calculated. Correlations that make electrons heavier are left out."], "values": {"plasma_frequency_eV": 2.51, "rms_fermi_velocity_1e5_m_per_s": 4.59, "resistivity_times_mean_free_path_1e-16_ohm_m2": 39.6, "lowest_plasma_frequency_eV": 2.25, "highest_plasma_frequency_eV": 2.64, "resistivity_times_mean_free_path_along_best_axis_1e-16_ohm_m2": 35.5, "resistivity_times_mean_free_path_along_worst_axis_1e-16_ohm_m2": 51.6}, "structure": {"cell": {"a": 3.824, "c": 13.212}, "sites": [["Hf", "2d", "1/3", "2/3", 0.1015], ["Zr", "2d", "1/3", "2/3", 0.3962], ["Sb", "2d", "1/3", "2/3", 0.753], ["P", "1a", 0, 0, 0], ["P", "1b", 0, 0, 0.5]], "relaxed_in": "r²SCAN", "starting_structure": "a calculated one from the Open Quantum Materials Database"}, "ground_state": {"method": "r²SCAN", "program": "dft", "energy_above_hull_meV_per_atom": 0, "magnetic_order": "none"}, "notes_on_the_results": {"notes": ["The plasma frequency is 2.64 eV in the ab plane and 2.25 along c, with a root mean square of 2.51. On their own k-mesh, these sums have 0.24 states per eV and atom at the Fermi level.", "The resistivity times λ is 35.5 × 10⁻¹⁶ Ω m² in the ab plane and 51.6 along c, with a harmonic mean of 39.6."]}, "run_times": {"this_property": ["r²SCAN single point with band energies (8 atoms, 300 k-points, bands at 69 k-points): 28 s on 4 vCPUs (Intel Xeon).", "r²SCAN single point with band energies, 9 runs (8 atoms, 300 k-points): from 5 s (bands at 147 k-points) to 42 s (bands at 1,444 k-points) on 16 vCPUs, summing to 2.5 min.", "BoltzTraP2, band interpolation and Boltzmann transport, 5 runs (8 atoms, 7 bands): from 4 s (69 irreducible k-points) to 52 s (2,888 irreducible k-points) on 4 vCPUs (AMD EPYC), summing to 71 s.", "Together these used 47 vCPU-minutes."]}}